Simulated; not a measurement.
{"formula": "Ba2CuSn3", "space_group": "Fmmm", "property": "Bader charges", "method": {"name": "r²SCAN, with Bader's analysis of the density", "program": "our DFT code", "known_error": "In our tests on over 100 crystals, our DFT code's and VASP's mean charges of an element differed by 0.01 e in the median, and by about 0.3 e at most, in perchlorates, where our DFT code's match a calculation with all the electrons."}, "notes": ["Sites are numbered by element in the order of the structure's list, and are given only where an element's atoms differ by 0.05 e or more.", "A Bader charge is not an oxidation state: in a salt it's usually smaller, and in an alloy it also counts how the atoms share the space.", "Our own script averages the atoms' charges, and gives any maximum of the density on a bond between two like atoms of a non-metal or metalloid to those atoms.", "Electrons between the atoms, as in an electride, count as an atom's unless the density has a maximum there.", "The values leave out spin–orbit coupling."], "structure": {"cell": {"a": 9.389, "b": 10.295, "c": 16.288}, "sites": [["Ba", "8f", 0.25, 0.25, 0.25], ["Ba", "8h", 0, 0.2395, 0], ["Cu", "8i", 0, 0, 0.3321], ["Sn", "8i", 0, 0, 0.1746], ["Sn", "16n", 0.2336, 0, 0.4126]], "relaxed_in": "r²SCAN", "starting_structure": "a calculated one from the Alexandria database"}, "values": {"mean_charges_e": {"Ba": 1.28, "Cu": -0.39, "Sn": -0.72}, "charges_of_unlike_sites_e": {"Sn1": -0.77, "Sn2": -0.7}, "mean_basin_volumes_Å3": {"Ba": 30.3, "Cu": 23.4, "Sn": 37.6}}, "ground_state": {"method": "r²SCAN", "program": "our DFT code", "energy_above_hull_meV_per_atom": 4, "magnetic_order": "none"}, "run_times": {"this_property": ["Our DFT code, r²SCAN single point with Bader charges (12 atoms, 243 k-points): 17 s on 16 vCPUs (AMD EPYC)."]}}